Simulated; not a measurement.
{"formula": "Y2Au4Al3", "space_group": "Cmce", "property": "electric field gradients and quadrupole couplings", "method": {"name": "r²SCAN", "program": "dft", "known_error": "These runs use's own PAW data, which differ from the ground state's."}, "notes": ["The gradients are for atoms at rest. Vzz is the tensor's principal value of largest size. A coupling is the size of eQVzz/h, for the isotope's tabulated quadrupole moment Q (Stone, IAEA, INDC(NDS)-0833, 2021). A site's number counts its element's sites in the structure's order.", "Spin–orbit coupling is left out, which can move the gradients at and beside Au. In our tests it moved some heavy elements' by next to nothing, and Bi's in Bi₂Se₃ by over half."], "caution": "Some of these results are doubtful; see the notes after them.", "values": {"sites": {"Y": {"Vzz_1e21_V_per_m2": 3.5, "asymmetry": 0.62}, "Au1": {"Vzz_1e21_V_per_m2": 5.39, "asymmetry": 0.68, "Vzz_axis": "at 32° to its shortest bond (to Al)", "isotope": "197Au", "quadrupole_coupling_size_MHz": 71.3, "highest_NQR_line_MHz": 38.3}, "Au2": {"Vzz_1e21_V_per_m2": -14.3, "asymmetry": 0.1, "Vzz_axis": "at 73° to its shortest bond (to Al)", "isotope": "197Au", "quadrupole_coupling_size_MHz": 189, "highest_NQR_line_MHz": 94.8}, "Al1": {"Vzz_1e21_V_per_m2": 1.41, "asymmetry": 0.42, "isotope": "27Al", "quadrupole_coupling_size_MHz": 5.0, "highest_NQR_line_MHz": 1.45}, "Al2": {"Vzz_1e21_V_per_m2": 1.51, "asymmetry": 0.16, "isotope": "27Al", "quadrupole_coupling_size_MHz": 5.36, "highest_NQR_line_MHz": 1.6}}}, "structure": {"cell": {"a": 5.779, "b": 15.632, "c": 7.637}, "sites": [["Y", "8f", 0, 0.1053, 0.4038], ["Au", "8e", 0.25, 0.4398, 0.25], ["Au", "8f", 0, 0.1789, 0.0266], ["Al", "4a", 0, 0, 0], ["Al", "8e", 0.25, 0.2695, 0.25]], "relaxed_in": "r²SCAN", "starting_structure": "a calculated one from the Alexandria database"}, "ground_state": {"method": "r²SCAN", "program": "dft", "energy_above_hull_meV_per_atom": 45, "magnetic_order": "none"}, "notes_on_the_results": {"notes": ["At Au1, a coarser mesh of k-points changes the gradient by 12%.", "By Löwdin's projections in the DFT code, Au1's d orbitals hold 9.59 electrons, and dxy + dx²−y² − (dxz + dyz)/2 − dz² is 0.00, with z along the axis of Vzz; Au2's d orbitals hold 9.55 electrons, and dxy + dx²−y² − (dxz + dyz)/2 − dz² is +0.02, with z along the axis of Vzz. These counts move charge from anions to cations, so they compare only between sites with like neighbours, and to about 0.03 electron. A positive imbalance makes Vzz more positive, but uneven p orbitals, which aren't counted, often outweigh it.", "The gradient at Au1 and Au2 is less sure than the known error says. Those of linear gold(I) were 11 to 38% too small, and those of square-planar gold(III) up to 1.9 mm/s off, most of all where the measured one is near zero.", "At Y, Al1 and Al2, a coarser mesh of k-points may change the gradient by up to a quarter, or by 0.04 × 10²¹ V/m² where it is small."]}, "run_times": {"this_property": ["r²SCAN single point with electric field gradients (18 atoms, 576 k-points): 2.2 min on 4 vCPUs (Intel Xeon).", "r²SCAN single point with electric field gradients on a coarser k-mesh as a check (18 atoms, 320 k-points): 1.9 min on 4 vCPUs (Intel Xeon).", "r²SCAN single point (18 atoms, 320 k-points): 46 s on 16 vCPUs (Intel Xeon).", "Together these used 28 vCPU-minutes."]}}